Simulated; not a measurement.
{"formula": "Ca2Pd2Sn", "space_group": "Immm", "property": "band gap", "method": {"name": "HSE06, without phonons or spin–orbit coupling", "program": "dft", "known_error": "In our tests HSE06 closed several narrow gaps, of up to 0.3 eV, and an optical one of 0.75 eV. A zero can also be false where the real crystal has a lower symmetry."}, "values": {"band_gap_eV": 0.0, "band_gap_with_spin_orbit_eV": null}, "structure": {"cell": {"a": 4.49, "b": 5.734, "c": 8.879}, "sites": [["Ca", "4i", 0, 0, 0.299], ["Pd", "4g", 0, 0.2629, 0], ["Sn", "2b", 0, 0.5, 0.5]], "relaxed_in": "r²SCAN", "starting_structure": "a calculated one from the Alexandria database"}, "ground_state": {"method": "r²SCAN", "program": "dft", "energy_above_hull_meV_per_atom": 6, "band_gap_eV": 0.0, "band_gap_with_spin_orbit_eV": 0.0, "magnetic_order": "none"}, "notes_on_the_results": {"notes": ["HSE06 with spin–orbit coupling wasn't run, since so plain a metal would have no gap with it either.", "The remaining notes are on the crystal's structure and ground state.", "The crystal lies 6 meV per atom above another structure of this formula, one from OQMD in space group C2/c."]}, "run_times": {"this_property": ["HSE06 single point with band energies (5 atoms, 135 k-points, bands at 8 k-points): 18 s on 16 vCPUs (AMD EPYC)."]}}